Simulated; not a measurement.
{"formula": "SrInAl", "space_group": "Pnma", "property": "Bader charges", "method": {"name": "r²SCAN, with Bader's analysis of the density", "program": "our DFT code", "known_error": "In our tests on over 100 crystals, our DFT code's and VASP's mean charges of an element differed by 0.01 e in the median, and by about 0.3 e at most, in perchlorates, where our DFT code's match a calculation with all the electrons."}, "notes": ["A Bader charge is not an oxidation state: in a salt it's usually smaller, and in an alloy it also counts how the atoms share the space.", "Our own script averages the atoms' charges, and gives any maximum of the density on a bond between two like atoms of a non-metal or metalloid to those atoms.", "Electrons between the atoms, as in an electride, count as an atom's unless the density has a maximum there."], "structure": {"cell": {"a": 8.06, "b": 4.949, "c": 8.226}, "sites": [["Sr", "4c", 0.001, 0.25, 0.2041], ["In", "4c", 0.1886, 0.25, 0.5894], ["Al", "4c", 0.3182, 0.25, 0.9118]], "relaxed_in": "r²SCAN", "starting_structure": "a calculated one from the Alexandria database"}, "values": {"mean_charges_e": {"Sr": 1.3, "In": -1.19, "Al": -0.11}, "mean_basin_volumes_Å3": {"Sr": 21.0, "In": 36.0, "Al": 25.0}}, "ground_state": {"method": "r²SCAN", "program": "our DFT code", "energy_above_hull_meV_per_atom": 17, "magnetic_order": "none"}, "run_times": {"this_property": ["Our DFT code, r²SCAN single point with Bader charges (12 atoms, 300 k-points): 8 s on 16 vCPUs (AMD EPYC)."]}}